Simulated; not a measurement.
{"formula": "Y2PdPt3In2", "space_group": "P3m1", "property": "plasma frequency and Fermi velocity", "method": {"name": "r²SCAN", "program": "The DFT code and BoltzTraP2 26.3.1", "known_error": "In our tests on 28 metals, its plasma frequencies missed the measured ones by 13% in the median and were mostly too high, most of all in the magnets Fe and FeSn, at 1.7 and 2.6 times the measured."}, "notes": ["BoltzTraP2 interpolated the bands from 192 irreducible k-points. The sums over the Fermi surface are at 300 K, without spin–orbit coupling. The plasma frequency is Drude's, unscreened. All electrons are taken to have one mean free path λ, which isn't calculated. Correlations that make electrons heavier are left out."], "values": {"plasma_frequency_eV": 4.63, "rms_fermi_velocity_1e5_m_per_s": 5.34, "resistivity_times_mean_free_path_1e-16_ohm_m2": 13.6, "lowest_plasma_frequency_eV": 3.83, "highest_plasma_frequency_eV": 4.98, "resistivity_times_mean_free_path_along_best_axis_1e-16_ohm_m2": 11.9, "resistivity_times_mean_free_path_along_worst_axis_1e-16_ohm_m2": 19.4}, "structure": {"cell": {"a": 4.553, "c": 8.999}, "sites": [["Y", "1a", 0, 0, 0], ["Y", "1b", "1/3", "2/3", 0.4949], ["Pd", "1a", 0, 0, 0.6612], ["Pt", "1a", 0, 0, 0.341], ["Pt", "1b", "1/3", "2/3", 0.1568], ["Pt", "1b", "1/3", "2/3", 0.8348], ["In", "1c", "2/3", "1/3", 0.2491], ["In", "1c", "2/3", "1/3", 0.7502]], "relaxed_in": "r²SCAN", "starting_structure": "a calculated one from the Open Quantum Materials Database"}, "ground_state": {"method": "r²SCAN", "program": "dft", "energy_above_hull_meV_per_atom": 0, "magnetic_order": "none"}, "notes_on_the_results": {"notes": ["The plasma frequency is 4.98 eV in the ab plane and 3.83 along c, with a root mean square of 4.63. On their own k-mesh, these sums have 0.58 states per eV and atom at the Fermi level.", "The resistivity times λ is 11.9 × 10⁻¹⁶ Ω m² in the ab plane and 19.4 along c, with a harmonic mean of 13.6."]}, "run_times": {"this_property": ["r²SCAN single point with band energies (8 atoms, 375 k-points, bands at 69 k-points): 26 s on 4 vCPUs (AMD EPYC).", "r²SCAN single point with band energies, 2 runs (8 atoms, 375 k-points): 11 s (bands at 192 k-points) and 23 s (bands at 320 k-points) on 16 vCPUs (AMD EPYC).", "BoltzTraP2, band interpolation and Boltzmann transport, 2 runs (8 atoms, 5 bands): 7 s (192 irreducible k-points) and 9 s (69 irreducible k-points) on 4 vCPUs (AMD EPYC).", "Together these used 12 vCPU-minutes."]}}